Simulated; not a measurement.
{"formula": "Cs2K3NaI6", "space_group": "C2/m", "property": "relaxed structure and formation energy", "method": {"name": "r²SCAN+rVV10", "program": "our DFT code"}, "notes": ["A learned potential took the relaxation's first steps, and DFT finished it. No distortion of lower symmetry was looked for, except any that an order of spins or orbitals brings, so the crystal may be unstable against one.", "The values with spin–orbit coupling rest on a further run, with no atom moved. All the others leave it out. In our tests on six compounds, our DFT code and VASP differed by 0.01 eV per atom on average in the coupling's effect on the formation energy.", "The hull is built from a list of measured and predicted phases of these elements, in the same method. Most of those were relaxed by a learned potential and then loosely by DFT, which in a few left the potential's cell as it was.", "A label such as K1 counts that element's sites, in the structure's order.", "The formation energy is relative to bcc Cs, bcc K, bcc Na and solid I₂.", "Our list of phases has no other structure of this formula, so none was compared.", "The gap of a halide in r²SCAN+rVV10 is typically 25 to 35% too narrow, by our tests.", "With spin–orbit coupling a gap in r²SCAN+rVV10 is usually too narrow, so it needn't be nearer the real one than the gap without."], "values": {"formation_energy_eV_per_atom": -1.649, "energy_above_hull_meV_per_atom": 44, "cohesive_energy_eV_per_atom": 2.83, "band_gap_eV": 4.29, "gap_is_direct": true, "least_direct_gap_eV": 4.29, "density_g_per_cm3": 3.52, "volume_Å3_per_atom": 45.85, "magnetic_order": "none", "formation_energy_with_spin_orbit_eV_per_atom": -1.635, "band_gap_with_spin_orbit_eV": 4.0, "least_direct_gap_with_spin_orbit_eV": 4.0, "dimensions_of_bonding": 3, "is_polar": false, "nearest_neighbours_Å": {"Na–I": 3.35, "K–I": 3.44, "Cs–I": 3.73}, "neighbours": {"Cs": "6 I (2 at 3.73 and 4 at 3.74 Å) [CsI₆ octahedron, angles 84 to 95°]", "K1": "6 I (4 at 3.44 and 2 at 3.83 Å) [KI₆ octahedron, uneven bonds, angles 84 to 96°]", "K2": "6 I (2 at 3.45, 2 at 3.51 and 2 at 3.66 Å) [KI₆ octahedron, angles 83 to 97°]", "Na": "6 I (2 at 3.35 and 4 at 3.44 Å) [NaI₆ octahedron, angles 85 to 95°]", "I1": "1 Na at 3.35 Å, 3 K (2 at 3.51 and 1 at 3.83 Å) and 2 Cs at 3.73 Å", "I2": "1 Na at 3.44 Å, 3 K (1 at 3.44, 1 at 3.45 and 1 at 3.66 Å) and 2 Cs at 3.74 Å"}, "lowest_mixture_of_other_formulas": [{"formula": "KI", "space_group": "Fm-3m", "share_of_atoms": 0.5, "formation_energy_eV_per_atom": -1.693, "structure_is_from": "the Materials Project"}, {"formula": "CsI", "space_group": "Pm-3m", "share_of_atoms": 0.333, "formation_energy_eV_per_atom": -1.802, "structure_is_from": "the Materials Project"}, {"formula": "NaI", "space_group": "Fm-3m", "share_of_atoms": 0.167, "formation_energy_eV_per_atom": -1.472, "structure_is_from": "the Materials Project"}], "energy_above_that_mixture_meV_per_atom": 44}, "structure": {"cell": {"a": 8.838, "b": 15.215, "c": 8.694, "beta": 109.76}, "sites": [["Cs", "4g", 0, 0.1654, 0], ["K", "2c", 0, 0, 0.5], ["K", "4h", 0, 0.3268, 0.5], ["Na", "2b", 0, 0.5, 0], ["I", "4i", 0.2877, 0, 0.2549], ["I", "8j", 0.2399, 0.3468, 0.2604]], "relaxed_in": "r²SCAN+rVV10", "before_relaxation": {"source": "a calculated one from the Alexandria database", "space_group": "C2/m", "cell": {"a": 8.974, "b": 15.612, "c": 8.904, "beta": 109.87}, "sites": [["Cs", "4g", 0, 0.1665, 0], ["K", "2c", 0, 0, 0.5], ["K", "4h", 0, 0.3284, 0.5], ["Na", "2b", 0, 0.5, 0], ["I", "4i", 0.2886, 0, 0.2498], ["I", "8j", 0.2408, 0.3464, 0.2602]]}}, "notes_on_the_results": {"notes": ["No moments survive from a start with parallel spins.", "The band gap is direct, at Γ."], "on_the_method": {"known_error": "On compounds with a large volume per atom in our tests, it missed measured formation enthalpies by 0.06 eV per atom and volumes by 1.7% on average. Its competing phases and elements may have used any of our builds. Put on one zero, their energies agreed within 0.13 meV per atom in nine of ten, but about one magnetic run in fifty ended in another state."}}, "run_times": {"relaxation_and_ground_state": ["The learned potential PET-MAD, first guess at the structure, which DFT may not use (12 atoms): 7 s on 4 vCPUs (AMD EPYC).", "Our DFT code, r²SCAN+rVV10 single point (12 atoms, 3×3×3 k-mesh, spin-polarised): 13 s on 16 vCPUs (Intel Xeon).", "Our DFT code, r²SCAN+rVV10 single point (12 atoms, 18 k-points): 14 s on 4 vCPUs (Intel Xeon).", "Our DFT code, r²SCAN+rVV10 relaxation, 2 runs (12 atoms): 8 s (3×3×3 k-mesh, 5 steps) and 14 s (80 k-points, 2 steps) on 16 vCPUs.", "Our DFT code, r²SCAN+rVV10 single point with band energies (12 atoms, 3×3×3 k-mesh, bands at 52 k-points): 13 s on 16 vCPUs (Intel Xeon).", "Our DFT code, r²SCAN+rVV10 single point with band energies (12 atoms, 3×3×3 k-mesh, bands at 5 k-points): 22 s on 4 vCPUs (Intel Xeon).", "Our DFT code, r²SCAN+rVV10+SOC single point with band energies, 2 runs (12 atoms, 18 k-points): 25 s (bands at 10 k-points) and 27 s (with a search for the band edges over many further k-points) on 16 vCPUs (Intel Xeon).", "Together these used 30 vCPU-minutes."]}}